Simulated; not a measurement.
{"step": "TiCpCl* → Ti(Cp)* + Cl*", "abbreviations": {"Cp": "cyclopentadienyl, C5H5"}, "face": "C54-TiSi₂(111)", "about": "Part of a network of reactions for the thermal atomic layer deposition of TiSi2 on itself. The slab was cut from the crystal at rev-vdW-DF2's lattice (a = 4.805, b = 8.267, c = 8.541 Å), and is 6.9 Å thick, with its lowest 42% of atoms held and Si outermost. In rev-vdW-DF2 it had the lowest surface energy of 26 endings of 9 low-index faces that aren't polar, each in its smallest cell, at chemical potentials midway between those of the film's equilibria with its two neighbouring solids. In rev-vdW-DF2's tests of this slab with Cl, CO and an adatom, a finer k-mesh than the energies' moved an energy of adsorption by up to 0.01 eV (1.1%), a wider cell (where the site was the same) by 0.006 eV (0.5%), and more held layers by 0.04 eV (3.5%), where the percentages are of those energies' mean size. The film is taken to be this form of the crystal, though it may grow in another, or be amorphous.", "method": "Plane-wave PAW DFT in our DFT code. rev-vdW-DF2 made the structures and vibrations, from starts that learned potentials proposed, and r²SCAN+rVV10, optB88-vdW and RPBE are single points on those structures. optB88-vdW is close kin to rev-vdW-DF2, so their agreement shows little, and RPBE has no dispersion, so it binds large fragments too weakly. A star marks what is adsorbed. Each fragment is alone in its cell on a clean face, where a film that grows is crowded and rough. Energies are electronic, with no zero-point energy unless they say so. The slab is Ti24Si48, with its lowest 30 atoms held, in a cell of 1.36 nm² by 25 Å, with a dipole correction. Its k-mesh is 2×2 shifted for structures and 3×3 for energies, which are extrapolated from a Gaussian smearing of 0.2 eV. Each energy had a search for lower electronic states. rev-vdW-DF2's also tested for a magnet, and the other methods have spin only where it found one. Wavenumbers are with the slab held still, so by the reduced mass the stretch of a bond to one of its atoms is too low, by up to about half where that atom is much the lighter. Reactants and products are each at their lowest found, and apart, from runs that aren't among those timed here. Atoms count as bonded within 1.22 times the sum of their covalent radii plus 0.1 Å, and hollows of different stacking aren't told apart.", "search": "The learned potential PET-MAD began 18 scans and 40 guesses with the bonds half made, and refined the lowest, which it also tried at 24 other places. Another learned potential climbed from 32 copies of the lowest tops. DFT tried 2 of the lowest paths, and a lower one may exist. Moves between sites and conformers are taken to be faster than the step. One calculator jumped between all these structures, which is the likely cause of any warning on its trajectory's energy.", "known_errors": ["Against 15 barriers of small molecules on Ru, Rh, Ir and NiAl, derived from measurements (three are those of functionals that match molecular beams, one of them RPBE), the mean absolute error was 0.41 eV (46% of the mean size) in rev-vdW-DF2, 0.50 (55%) in r²SCAN+rVV10, 0.35 (39%) in optB88-vdW and 0.16 (18%) in RPBE. On average rev-vdW-DF2 put the 7 from the gas 0.56 eV (77%) too low, the 5 splittings on the surface 0.29 eV (31%) too low and the 3 recombinations 0.28 eV (22%) too high. In rev-vdW-DF2, 29 differences between them of over 0.2 eV (0.87 on average) were 58% off, and 86% had the right sign. So rev-vdW-DF2 missed our pass mark (0.2 eV and 25%, with differences under 50% off and 85% right in sign). RPBE met it. Trends between faces are barely tested. No measured case had a halogen, a precursor or a large ligand, or was on Mo or a silicide.", "In all 26 whole reactions that were checked against tabulated enthalpies (of metal halides, carbonyls and RuO₄), all four methods put the way from the gaseous precursor to the film too far uphill, by a mean 1.6 to 1.9 eV a molecule (47% to 57% of the mean size). Their spread doesn't show this error, and how it's shared among the steps is unknown.", "A random 162 steps were searched again on PET-MAD alone, about three times as hard and from another seed. In rev-vdW-DF2 its top was over 0.1 eV lower (about 14% of a typical barrier) in 24, and that much higher in 11. Only 10 of the lower ones were converged saddles that lead to the products, and those were at most 0.5 eV lower.", "As a test of the program alone, VASP made r²SCAN+rVV10 single points on the same structures for 1099 steps of smaller fragments without spin. Its barriers differed from our DFT code's by a mean 0.004 eV (0.6% of their mean size), and by at most 0.03."], "outcome": "The top is a saddle that was converged on DFT's forces, with a negative curvature along its mode. DFT relaxations from its two sides gave the structures before and after it. Those could stop at 0.05 eV/Å, so either may be a shelf and no true minimum.", "top_above_the_reactants_eV": {"rev-vdW-DF2": 0.26, "r²SCAN+rVV10": 0.3, "optB88-vdW": 0.25, "RPBE": 0.21, "range": "0.09 eV, 35% of their mean size (0.05 eV without RPBE)"}, "reaction_energy_eV": {"rev-vdW-DF2": -0.13, "r²SCAN+rVV10": -0.14, "optB88-vdW": -0.12, "RPBE": -0.32, "range": "0.20 eV, 113% of their mean size (0.02 eV without RPBE)", "signs": "agree"}, "rates": {"about": "By transition-state theory, at kT/h over the highest in free energy of the top and the two sides, with no tunnelling, diffusion or count of equivalent paths. Where two fragments meet, a constant is per site, and is to be multiplied by both coverages. The adsorbate's atoms vibrate harmonically on a rigid slab, with imaginary modes and those under 50 cm⁻¹ raised to that, which understates the entropy of what is loosely bound.", "°C": [200, 300, 400], "forward": {"rev-vdW-DF2_zero_point_change_to_the_top_eV": -0.02, "rev-vdW-DF2_prefactor_over_the_top_at_300_°C_per_s": "4.7e+12", "log10_rate_constant_per_s": {"rev-vdW-DF2": [10.0, 10.5, 10.8], "r²SCAN+rVV10": [9.6, 10.2, 10.6], "optB88-vdW": [10.1, 10.6, 10.9], "RPBE": [10.6, 11.0, 11.2], "range": [1.0, 0.8, 0.6], "range_without_RPBE": [0.5, 0.4, 0.3]}}, "backward": {"rev-vdW-DF2_zero_point_change_to_the_top_eV": -0.01, "rev-vdW-DF2_prefactor_over_the_top_at_300_°C_per_s": "2.7e+12", "log10_rate_constant_per_s": {"rev-vdW-DF2": [8.3, 9.1, 9.6], "r²SCAN+rVV10": [7.8, 8.7, 9.2], "optB88-vdW": [8.5, 9.2, 9.7], "RPBE": [6.8, 7.8, 8.5], "range": [1.7, 1.4, 1.2], "range_without_RPBE": [0.7, 0.5, 0.5]}}}, "in_rev-vdW-DF2": {"apart": {"TiCpCl*": "Ti to 4 Si and 1 Ti; Cl to 1 Ti", "Ti(Cp)*": "Ti to 4 Si and 1 Ti", "Cl*": "Cl to 1 Si and 1 Ti"}, "along_the_path": {"before": {"eV_against_the_top_on_the_structures_mesh": -0.26, "parting_Ti1–Cl12_Å": 2.51, "bonded": "Ti to 4 Si and 1 Ti; Cl to 1 Ti"}, "top": {"eV_against_the_top_on_the_structures_mesh": 0.0, "parting_Ti1–Cl12_Å": 3.28, "bonded": "Ti to 4 Si and 1 Ti; Cl to 1 Ti"}, "after": {"eV_against_the_top_on_the_structures_mesh": -0.42, "parting_Ti1–Cl12_Å": 4.25, "bonded": "Ti to 4 Si and 1 Ti; Cl to 1 Si and 1 Ti"}}, "at_the_top": {"bonds_to_the_slab_Å": {"Ti1–Si(s)": [2.62, 2.63, 2.79, 3.1], "Ti1–Ti(s)": [2.85], "Cl12–Ti(s)": [2.51]}, "own_bonds_Å": {"Ti1–C2": 2.34, "Ti1–C4": 2.35, "C2–C4": 1.42, "Ti1–C6": 2.38, "C4–C6": 1.42, "Ti1–C8": 2.4, "C6–C8": 1.42, "Ti1–C10": 2.38, "C2–C10": 1.42, "C8–C10": 1.42}, "bader_charge_e": 0.25, "bader_charges_e": {"Ti1": 1.3, "C2": -0.15, "C4": -0.14, "C6": -0.13, "C8": -0.14, "C10": -0.14, "Cl12": -0.64}, "work_function_eV": {"clean": 4.68, "with_it": 4.48}, "d_band_centre_of_the_bonded_atoms_when_clean_eV": 1.08, "largest_move_of_a_slab_atom_Å": 0.16, "wavenumbers_cm-1": "107i 45 61 74 84 126 151 162 213 298 317 369 590 592 788 797 801 823 825 880 887 1001 1005 1049 1054 1118 1247 1354 1360 1420 1423 3129 3140 3147 3152 3161", "structure_Å": "Ti1 0.00 0.00 0.94; C2 -0.12 -0.74 3.16; H3 -0.61 -1.69 3.38; C4 -0.76 0.53 3.10; H5 -1.81 0.72 3.27; C6 0.23 1.50 2.78; H7 0.06 2.57 2.65; C8 1.47 0.83 2.64; H9 2.42 1.30 2.41; C10 1.26 -0.55 2.88; H11 2.02 -1.32 2.88; Cl12 -2.91 -1.35 1.59; Ti(s) -0.20 -0.13 -1.90; Si(s) -1.15 -2.34 -0.74; Si(s) 1.59 1.44 -0.56; Si(s) 1.10 -2.41 0.08; Si(s) -1.98 1.47 0.02; Ti(s) -3.13 -0.81 -0.85"}}, "run_times": ["a search for a fragment's poses with the learned potential PET-MAD (84 atoms): 840 s on 16 vCPUs (AMD EPYC).", "a search for a step's saddles with the learned potential PET-MAD (84 atoms): 548 s on 16 vCPUs (AMD EPYC).", "rev-vdW-DF2 search for a saddle and its ends in our DFT code, with the learned potential PET-MAD choosing the steps (84 atoms): 424 s on 16 vCPUs (AMD EPYC).", "rev-vdW-DF2 relaxation of a slab in our DFT code (72 atoms): 25 s on 16 vCPUs (AMD EPYC).", "rev-vdW-DF2 single point on a slab in our DFT code, with a search for lower electronic states, 3 runs (72 to 84 atoms): 14 to 272 s each on 16 vCPUs (AMD EPYC).", "r²SCAN+rVV10 single point on a slab in our DFT code, with a search for lower electronic states, 2 runs (72 to 84 atoms): 85 to 189 s each on 16 vCPUs (AMD EPYC).", "optB88-vdW single point on a slab in our DFT code, with a search for lower electronic states, 2 runs (72 to 84 atoms): 27 to 71 s each on 16 vCPUs (AMD EPYC).", "RPBE single point on a slab in our DFT code, with a search for lower electronic states, 2 runs (72 to 84 atoms): 19 to 29 s each on 16 vCPUs (AMD EPYC).", "searches for saddles and their ends with a learned potential, and not DFT (84 atoms): 28 s on one shared H100.", "rev-vdW-DF2 force constants of an adsorbate by finite differences in our DFT code, 2 runs (84 atoms): 369 to 455 s each on 16 vCPUs (AMD EPYC)."]}